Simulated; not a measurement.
{"formula": "Rh3Ga5", "space_group": "P-1", "property": "Seebeck coefficient against doping and temperature", "of": {"carriers": "electrons"}, "method": {"name": "Boltzmann equation at a constant relaxation time, on r²SCAN's bands with spin–orbit coupling", "program": "The DFT code and BoltzTraP2 26.3.1", "known_error": "In our tests on six undoped semimetals at 300 K, it had the wrong sign in four, and missed the measured coefficients by 9 to 177 μV/K. In later tests with the DFT code on ScAs and WSi₂, whose bands overlap by over 1 eV, it had the right signs, and missed their small coefficients by up to 7 μV/K. Our only test on a doped crystal whose bands overlap by over 0.1 eV in r²SCAN was Cu₃SbSe₄, which is really a semiconductor, and there it missed measured coefficients by up to 340 μV/K."}, "notes": ["BoltzTraP2 interpolated the bands from 622 k-points that symmetry leaves distinct, and misses further points near the edges by about 20 meV.", "Each mass is that of one parabolic band with as many electrons and the same conductivity or Seebeck coefficient. Those are of the electrons alone, and count the undoped crystal's own among them.", "The values without an axis are for grains of all orientations side by side. In so low a symmetry the axes are the conductivity's principal ones, which are found anew at each doping and temperature.", "While one sign of carrier conducts, the coefficient depends on how the relaxation time changes with energy, and not on its length. The second set of values has scattering in proportion to the density of states, which in doped crystals missed measurements by more, nearly always falling short, and sometimes had the wrong sign. Among undoped semimetals it had the measured sign in CoSi, NbP, NbAs, TaAs and ScAs, but on r²SCAN's bands not in Fe₂VAl.", "Doping only moves the Fermi level in the static crystal's bands, which is crude at 10²¹ per cm³. Phonon drag and polarons are left out, and whether the crystal can be so doped or so heated isn't calculated."], "caution": "Some of these results are doubtful; see the notes after them.", "values": {"seebeck_coefficient_microvolt_per_K": null}, "structure": {"cell": {"a": 4.967, "b": 6.655, "c": 7.898, "alpha": 100.95, "beta": 104.69, "gamma": 101.42}, "sites": [["Rh", "2i", 0.0452, 0.3042, 0.4224], ["Rh", "2i", 0.1355, 0.3271, 0.0499], ["Rh", "2i", 0.3486, 0.0136, 0.2244], ["Ga", "2i", 0.0503, 0.6402, 0.2727], ["Ga", "2i", 0.1809, 0.9737, 0.8726], ["Ga", "2i", 0.273, 0.0392, 0.5355], ["Ga", "2i", 0.4149, 0.6781, 0.0478], ["Ga", "2i", 0.4595, 0.5948, 0.6524]], "relaxed_in": "r²SCAN", "starting_structure": "a calculated one from the Materials Project"}, "ground_state": {"method": "r²SCAN", "program": "dft", "energy_above_hull_meV_per_atom": 0, "magnetic_order": "none"}, "notes_on_the_results": {"notes": ["The interpolation misses further points near the edges by about 20 meV, which is more than our check allows. So the figures are only a guide, and aren't counted as this crystal's values.", "The undoped crystal's own electrons and holes change the coefficient by 10 μV/K or more up to 10²¹ per cm³ at 300 K, up to 10²¹ at 600 K and up to 10²¹ at 900 K, and the second set's often at heavier doping and lower temperature too. Those values hang on the overlap, and on giving electrons and holes the same relaxation time.", "The bands have an overlap of 0.52 eV, against an overlap of 0.53 eV without spin–orbit coupling. A narrow gap or an overlap can change much with the method, and these results with it.", "Within 0.3 eV of their bottom, the conduction bands have minima at a point near k = (−0.44, 0.17, 0.46) (2 valleys), at a point near k = (−0.1, 0.32, 0.27) (2 valleys, 0.10 eV higher) and at a point near k = (−0.35, 0.2, 0.52) (2 valleys, 0.14 eV higher). Here k is in the reciprocal axes of the conventional cell. Valleys with a barrier of under 15 meV between them count as one.", "If the real crystal has a gap, even HSE06 may leave it too narrow or closed, since the structure was relaxed without one, which can move the bonds that set it.", "The undoped values hang on the overlap, and the coefficient above all on the assumption that electrons and holes have the same relaxation time. At 300, 600 and 900 K the two sets disagree even in its sign, so the bands alone don't settle it.", "The highest power factor is sought among the dopings of 10¹⁷ to 10²¹ per cm³ that give the coefficient the carriers' own sign, and leave the Fermi level within 0.5 eV of the overlap. At 300, 600 and 900 K it is still rising at one of those limits. At 300, 600 and 900 K its coefficient is under 100 μV/K in size, so the carriers' own conduction of heat would leave a poor thermoelectric.", "The remaining notes are on the crystal's structure and ground state.", "Learned potentials relaxed some other structures of this formula and put them higher, and DFT didn't calculate them, so one may still be lower."]}, "run_times": {"this_property": ["r²SCAN+SOC single point with band energies, 5 runs (16 atoms, 264 k-points): from 95 s (bands at 86 k-points) to 2.2 min (bands at 152 k-points) on 16 vCPUs (AMD EPYC), summing to 9.7 min.", "BoltzTraP2, band interpolation and Boltzmann transport (16 atoms, 10 bands, 622 irreducible k-points): 8 s on 4 vCPUs (Intel Xeon).", "BoltzTraP2, band interpolation and search for valleys (16 atoms, 10 bands, 622 irreducible k-points): 5 s on 4 vCPUs (Intel Xeon).", "Together these used 2.6 vCPU-hours."]}}